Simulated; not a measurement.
{"material": "amorphous SiO₂/largely crystalline HfO₂ with an oxide layer of 50% Be and 50% La, at 3.6×10¹⁴ cations/cm²", "family": "thinner and thicker dipole layers between amorphous silica and largely crystalline hafnia", "design": {"dopant": "La", "codopant": "Be", "share": 50, "cations": 4}, "added_cations_1e14_per_cm2": {"Be": 1.81, "La": 1.81}, "method": "Learned potentials made this structure. NEP89 quenched the two films, and PET-MAD relaxed them, and then, with every mass set to 25 u, melted the middle of the stack at 5000 K, held it at 3200 K for 4.5 ps, cooled it to 1400 K in 9 ps and then to 100 K, and relaxed it. r²SCAN at 500 eV (PAW, Γ point, dipole correction) then relaxed it for up to 12 steps, towards 0.12 eV/Å. Atoms tagged 0 stayed where the potentials put them, and those tagged 2 moved as one body. The undoped stacks' and crystalline oxides' values were calculated beforehand in the DFT code, with the same PAW files. A threshold shift is the vacuum step of a blank, which is the same stack with a layer of HfO₂, less this stack's. The blank's layer has as many cations as this one. What HSE06 adds to the blank is taken from a blank with eight. No cell was tested for whether bonds still join the silica to the hafnia.", "check_against_measurements": "At this dose the method failed its check. With La, Al and Y, mean shifts from the blank were 0.165 V off, where predicting no shift gives 0.166, though the three came out in the measured order. From the stack with no layer, which wasn't the check's zero, they were 0.05 V off. The measured values were interpolated or scaled from other doses, and the other elements and quantities are unchecked at this one. No measured shift was compared for Be. Measured with La alone, in other stacks: −55 mV for each 10¹⁴/cm² (Suarez-Segovia et al., IEEE Electron Device Letters), and −0.35 V from a cap of unknown dose (Sato et al., VLSI Symposium 2008).", "limits": "There is no silicon channel, gate metal or fixed charge, and the layer was put at the interface by hand. The potentials have no explicit long-range electrostatics. PET-MAD's energies favour large dipoles more than r²SCAN's do, so it probably exaggerates differences between layers. The slab's free faces can set its gap. The melt's height is fixed by an assumed volume for each oxide, which the added thickness mostly repeats.", "note": "This is one small glass. Its step scatters from glass to glass by 0.6 to 1.2 V, depending on the layer, so only the mean of many is a prediction. A state's shares are as the DFT code divides it among the atoms, and another division would give other shares.", "zero_of_the_shifts": "The blank only adds HfO₂ to HfO₂, which should shift nothing, yet its vacuum step lies 0.21 ± 0.05 V from that of the stack with no layer, for an unknown cause. So the zero of these shifts is unsure by about that much, and those from the blank were mostly more negative than the measured ones.", "threshold_shift_of_all_cells_V": {"mean": -0.301, "standard_error": 0.077, "cells": 127, "mean_from_the_stack_with_no_layer": -0.089}, "r2SCAN": {"vacuum_step_hafnia_less_silica_eV": -1.623, "slab_gap_eV": 4.045, "highest_filled_state_shares": {"Si": 0.03, "O": 0.96, "Hf": 0.01, "La": 0.01, "Be": 0.0}, "lowest_empty_state_shares": {"Si": 0.0, "O": 0.39, "Hf": 0.61, "La": 0.0, "Be": 0.0}, "threshold_shift_V": 0.302, "largest_force_left_eV_per_angstrom": 0.079, "dopants": {"Be": {"effective_coordination_number": 2.89, "oxygen_bond_angstrom": 1.564, "share_of_its_oxygens_on_Si": 0.4, "share_of_its_oxygens_on_Hf": 0.6}, "La": {"effective_coordination_number": 3.91, "oxygen_bond_angstrom": 2.38, "share_of_its_oxygens_on_Si": 0.12, "share_of_its_oxygens_on_Hf": 0.88}}, "Si_O_Si_bridges": 41, "oxygens_on_one_Si": 14, "O_O_bonds": 0}, "structure_from_the_learned_potentials": {"cell_angstrom": [10.5, 10.5, 28.0], "elements": "Si Si O O O O Si Si O Si Si Si O O Si O O O O O Si Si Si O Si Si O O Si Si O Si O O O O O Si Si O O O O O O O O O O O Si O Si O O O Si O O O Si O O O O O O O O Si Si O O O O O Hf Hf Hf O O O Hf O O O O O Hf O Hf O Hf O O O O Hf O O Hf O Hf Hf Hf O O Hf Hf O Hf O O O O O Hf O O O O O Hf Hf Hf O Hf O Hf O O O O O O Hf O O O O O Hf O Hf La O O O Be O O Be La", "tags": "111011101000100000101010100111110001000011100110010010100101111001100101112111111212122221212121122212221112112222121112212121122211112222221121111111111", "positions_angstrom": [[9.735, 0.743, 12.226], [8.152, 1.026, 9.48], [2.044, 5.802, 9.895], [2.651, 1.291, 7.451], [5.753, 7.244, 12.436], [7.318, 8.065, 10.44], [4.493, 0.38, 12.016], [8.625, 1.405, 6.342], [6.073, 4.18, 11.192], [2.862, 2.906, 7.382], [1.826, 6.92, 8.734], [10.411, 3.842, 6.292], [7.782, 8.689, 12.885], [6.499, 3.457, 7.615], [7.624, 4.631, 7.659], [4.256, 3.054, 6.46], [7.015, 5.874, 6.835], [8.949, 10.359, 5.919], [4.878, 1.85, 11.533], [7.37, 8.236, 5.793], [4.131, 9.672, 14.593], [3.783, 0.12, 7.488], [2.338, 4.186, 10.086], [3.461, 9.398, 6.457], [6.618, 8.477, 11.83], [7.291, 8.768, 9.0], [8.755, 1.414, 7.985], [0.761, 5.254, 12.68], [8.954, 8.924, 13.899], [7.539, 3.932, 10.508], [3.967, 5.818, 18.057], [7.282, 6.095, 17.571], [2.096, 7.242, 5.588], [6.136, 8.044, 8.109], [7.091, 1.838, 5.855], [4.308, 0.487, 13.65], [9.135, 4.276, 7.204], [0.604, 6.722, 6.076], [6.324, 7.329, 6.646], [3.176, 3.6, 8.84], [0.13, 3.458, 14.372], [3.914, 7.898, 10.828], [8.731, 4.097, 11.569], [7.843, 4.937, 9.223], [9.776, 2.42, 5.71], [5.72, 9.831, 11.762], [1.724, 8.395, 9.5], [1.421, 3.504, 6.875], [3.222, 7.095, 7.911], [9.128, 0.458, 10.702], [3.409, 7.758, 6.433], [8.639, 8.682, 8.04], [4.794, 3.448, 11.888], [4.869, 7.239, 5.924], [3.119, 10.258, 11.356], [10.0, 7.893, 5.81], [8.78, 8.806, 6.392], [0.93, 3.55, 10.424], [7.026, 10.352, 9.247], [1.597, 7.727, 12.202], [4.148, 7.379, 12.351], [3.392, 3.976, 11.276], [3.409, 6.014, 12.8], [5.224, 0.85, 7.264], [3.758, 9.966, 8.95], [8.409, 9.614, 15.225], [7.487, 2.378, 10.02], [0.204, 5.249, 5.455], [0.657, 6.54, 7.693], [3.054, 9.124, 10.147], [5.748, 2.313, 6.743], [10.099, 9.85, 13.124], [0.718, 0.744, 16.75], [5.911, 9.509, 18.655], [7.865, 2.565, 22.54], [4.459, 2.739, 17.213], [1.361, 8.464, 13.91], [2.206, 6.092, 16.792], [4.906, 7.654, 18.381], [0.853, 2.43, 18.983], [9.316, 2.758, 17.53], [2.615, 6.069, 22.533], [10.094, 7.904, 18.406], [10.306, 2.568, 22.482], [8.492, 5.036, 14.734], [7.867, 6.063, 22.535], [2.608, 9.568, 22.537], [10.26, 7.82, 20.526], [9.011, 7.817, 22.112], [3.186, 4.844, 15.381], [6.424, 9.564, 21.012], [6.249, 2.624, 19.006], [9.012, 0.814, 22.114], [0.926, 6.181, 18.855], [7.537, 4.311, 20.723], [6.744, 4.695, 16.979], [1.713, 6.829, 14.881], [3.758, 0.816, 22.113], [5.01, 0.815, 20.528], [7.54, 0.812, 20.726], [10.058, 1.01, 18.304], [5.011, 7.814, 20.526], [3.758, 7.818, 22.11], [3.761, 4.317, 22.114], [7.139, 9.539, 16.718], [3.737, 8.444, 13.56], [0.248, 5.311, 16.484], [1.175, 6.07, 21.006], [10.354, 5.534, 14.553], [6.554, 7.455, 16.984], [6.425, 6.064, 21.011], [7.538, 7.816, 20.724], [5.01, 4.315, 20.529], [10.262, 0.816, 20.527], [6.74, 0.928, 16.913], [10.307, 6.069, 22.48], [10.479, 3.423, 12.191], [8.843, 9.561, 18.017], [3.28, 8.054, 17.365], [2.288, 7.82, 20.718], [2.29, 0.819, 20.721], [5.317, 9.428, 15.611], [6.424, 2.562, 21.013], [5.204, 4.215, 18.258], [1.172, 9.569, 21.007], [0.745, 8.051, 16.854], [5.244, 1.032, 18.25], [10.302, 9.569, 22.482], [1.175, 2.568, 21.009], [2.613, 2.568, 22.538], [1.999, 4.089, 17.55], [8.777, 1.7, 13.117], [8.802, 6.328, 17.984], [6.331, 6.084, 18.955], [5.049, 9.564, 22.48], [9.012, 4.313, 22.11], [5.055, 2.564, 22.486], [5.057, 6.068, 22.486], [7.86, 9.565, 22.545], [2.289, 4.318, 20.723], [0.877, 9.62, 18.92], [0.137, 4.242, 18.28], [10.261, 4.314, 20.524], [2.009, 9.697, 17.2], [2.522, 2.658, 15.931], [4.662, 3.737, 13.476], [2.564, 9.827, 15.156], [0.631, 1.512, 12.127], [1.857, 6.218, 12.283], [3.44, 0.427, 17.715], [9.901, 7.655, 14.204], [3.795, 4.909, 13.955], [8.371, 2.916, 15.158]]}, "structure_after_r2SCAN": {"cell_angstrom": [10.5, 10.5, 28.0], "elements": "Si Si O O O O Si Si O Si Si Si O O Si O O O O O Si Si Si O Si Si O O Si Si O Si O O O O O Si Si O O O O O O O O O O O Si O Si O O O Si O O O Si O O O O O O O O Si Si O O O O O Hf Hf Hf O O O Hf O O O O O Hf O Hf O Hf O O O O Hf O O Hf O Hf Hf Hf O O Hf Hf O Hf O O O O O Hf O O O O O Hf Hf Hf O Hf O Hf O O O O O O Hf O O O O O Hf O Hf La O O O Be O O Be La", "tags": "111011101000100000101010100111110001000011100110010010100101111001100101112111111212122221212121122212221112112222121112212121122211112222221121111111111", "positions_angstrom": [[9.726, 0.842, 12.144], [8.136, 1.044, 9.462], [2.037, 5.82, 9.912], [2.651, 1.291, 7.451], [5.722, 7.339, 12.437], [7.31, 8.066, 10.44], [4.404, 0.428, 11.904], [8.625, 1.405, 6.342], [5.951, 4.21, 11.081], [2.862, 2.906, 7.382], [1.826, 6.92, 8.734], [10.411, 3.842, 6.292], [7.666, 8.984, 12.812], [6.499, 3.457, 7.615], [7.624, 4.631, 7.659], [4.256, 3.054, 6.46], [7.015, 5.874, 6.835], [8.949, 10.359, 5.919], [4.794, 1.896, 11.423], [7.37, 8.236, 5.793], [3.987, 9.785, 14.493], [3.783, 0.12, 7.488], [2.257, 4.18, 10.04], [3.461, 9.398, 6.457], [6.55, 8.566, 11.771], [7.291, 8.768, 9.0], [8.755, 1.414, 7.985], [0.697, 5.333, 12.537], [8.868, 9.077, 13.813], [7.457, 3.954, 10.488], [3.82, 6.065, 17.814], [7.105, 6.32, 17.383], [2.096, 7.242, 5.588], [6.136, 8.044, 8.109], [7.091, 1.838, 5.855], [4.274, 0.556, 13.533], [9.135, 4.276, 7.204], [0.604, 6.722, 6.076], [6.324, 7.329, 6.646], [3.176, 3.6, 8.84], [-0.021, 3.602, 14.267], [3.877, 7.928, 10.782], [8.6, 4.187, 11.592], [7.843, 4.937, 9.223], [9.776, 2.42, 5.71], [5.604, 9.872, 11.595], [1.686, 8.412, 9.444], [1.421, 3.504, 6.875], [3.222, 7.095, 7.911], [9.173, 0.496, 10.627], [3.409, 7.758, 6.433], [8.639, 8.682, 8.04], [4.693, 3.48, 11.82], [4.869, 7.239, 5.924], [3.004, 10.29, 11.31], [10.0, 7.893, 5.81], [8.78, 8.806, 6.392], [0.807, 3.593, 10.288], [7.026, 10.352, 9.247], [1.516, 7.798, 12.057], [4.115, 7.44, 12.311], [3.226, 3.939, 11.297], [3.349, 6.079, 12.698], [5.224, 0.85, 7.264], [3.758, 9.966, 8.95], [8.342, 9.754, 15.15], [7.469, 2.39, 10.023], [0.204, 5.249, 5.455], [0.657, 6.54, 7.693], [2.998, 9.14, 10.115], [5.748, 2.313, 6.743], [10.057, 9.973, 13.068], [0.508, 0.973, 16.543], [5.73, 9.759, 18.473], [7.632, 2.821, 22.329], [4.276, 2.96, 17.005], [1.254, 8.584, 13.73], [2.042, 6.289, 16.628], [4.724, 7.915, 18.149], [0.62, 2.671, 18.774], [9.121, 2.992, 17.297], [2.382, 6.325, 22.323], [9.906, 8.136, 18.193], [10.074, 2.823, 22.272], [8.346, 5.219, 14.558], [7.634, 6.319, 22.324], [2.375, 9.824, 22.326], [10.027, 8.076, 20.315], [8.778, 8.072, 21.902], [3.022, 4.978, 15.235], [6.191, 9.82, 20.802], [6.046, 2.863, 18.792], [8.779, 1.07, 21.904], [0.726, 6.45, 18.649], [7.305, 4.567, 20.512], [6.569, 4.926, 16.775], [1.577, 6.974, 14.729], [3.526, 1.072, 21.902], [4.778, 1.07, 20.317], [7.307, 1.068, 20.516], [9.845, 1.254, 18.1], [4.778, 8.07, 20.315], [3.526, 8.073, 21.899], [3.528, 4.572, 21.904], [7.001, 9.765, 16.584], [3.656, 8.511, 13.495], [0.076, 5.535, 16.309], [0.942, 6.325, 20.796], [10.215, 5.679, 14.377], [6.419, 7.688, 16.79], [6.192, 6.319, 20.801], [7.306, 8.072, 20.514], [4.778, 4.571, 20.319], [10.029, 1.072, 20.316], [6.57, 1.158, 16.689], [10.074, 6.324, 22.269], [10.388, 3.517, 12.094], [8.638, 9.808, 17.899], [3.028, 8.274, 17.246], [2.056, 8.076, 20.508], [2.057, 1.075, 20.51], [5.101, 9.574, 15.595], [6.191, 2.818, 20.802], [5.015, 4.445, 18.022], [0.939, 9.825, 20.797], [0.496, 8.331, 16.609], [5.047, 1.276, 18.017], [10.07, 9.825, 22.271], [0.942, 2.824, 20.799], [2.38, 2.824, 22.328], [1.807, 4.342, 17.435], [8.725, 1.803, 12.968], [8.624, 6.522, 17.824], [6.134, 6.328, 18.746], [4.816, 9.82, 22.269], [8.779, 4.569, 21.899], [4.822, 2.82, 22.276], [4.824, 6.324, 22.275], [7.627, 9.821, 22.334], [2.056, 4.574, 20.512], [0.677, 9.863, 18.714], [-0.09, 4.493, 18.086], [10.028, 4.57, 20.314], [1.794, 9.926, 17.0], [2.239, 2.831, 15.803], [4.61, 3.809, 13.403], [2.404, 9.981, 14.966], [0.62, 1.622, 12.093], [1.802, 6.288, 12.102], [3.233, 0.671, 17.483], [9.763, 7.76, 14.017], [3.703, 4.98, 13.849], [8.124, 3.106, 14.953]]}, "run_times": ["melt and quench of 2 cells with the learned potential PET-MAD, 64 runs (153 atoms): 1,815 to 4,744 s each on 4 vCPUs (AMD EPYC, Intel Xeon).", "r²SCAN relaxation, 127 runs (153 atoms): 96 to 649 s each on 16 vCPUs (AMD EPYC, Intel Xeon).", "HSE06 single point, 4 runs (153 atoms): 370 to 755 s each on 16 vCPUs (AMD EPYC, Intel Xeon)."]}